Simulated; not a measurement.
{"formula": "MgIn5Se8", "space_group": "F-43m", "property": "plasma frequency and Fermi velocity", "method": {"name": "r²SCAN+rVV10", "program": "The DFT code and BoltzTraP2 26.3.1", "known_error": "In our tests on 28 metals, its plasma frequencies missed the measured ones by 13% in the median and were mostly too high, most of all in the magnets Fe and FeSn, at 1.7 and 2.6 times the measured."}, "notes": ["BoltzTraP2 interpolated the bands from 29 irreducible k-points. The sums over the Fermi surface are at 300 K, without spin–orbit coupling. The plasma frequency is Drude's, unscreened. All electrons are taken to have one mean free path λ, which isn't calculated. Correlations that make electrons heavier are left out."], "values": {"plasma_frequency_eV": 2.76, "rms_fermi_velocity_1e5_m_per_s": 6.19, "resistivity_times_mean_free_path_1e-16_ohm_m2": 40.8}, "structure": {"cell": {"a": 11.39}, "sites": [["Mg", "4a", 0, 0, 0], ["In", "4c", 0.25, 0.25, 0.25], ["In", "16e", 0.6275, 0.6275, 0.6275], ["Se", "16e", 0.3836, 0.3836, 0.3836], ["Se", "16e", 0.8688, 0.8688, 0.8688]], "relaxed_in": "r²SCAN+rVV10", "starting_structure": "a calculated one from the Alexandria database"}, "ground_state": {"method": "r²SCAN+rVV10", "program": "dft", "energy_above_hull_meV_per_atom": 32, "magnetic_order": "none"}, "notes_on_the_results": {"notes": ["On their own k-mesh, these sums have 0.20 states per eV and atom at the Fermi level.", "The remaining notes are on the crystal's structure and ground state.", "The ground state's Fermi level lies about 1.7 eV above a gap of about 0.3 eV, with 1 electron between them for every 14 atoms."]}, "run_times": {"this_property": ["r²SCAN+rVV10 single point with band energies (14 atoms, 5×5×5 k-mesh, bands at 16 k-points): 28 s on 4 vCPUs (Intel Xeon).", "r²SCAN+rVV10 single point with band energies, 2 runs (14 atoms, 5×5×5 k-mesh): 6 s (bands at 29 k-points) and 29 s (bands at 320 k-points) on 16 vCPUs (AMD EPYC).", "BoltzTraP2, band interpolation and Boltzmann transport, 2 runs (14 atoms, 5 bands): 3 s (16 irreducible k-points) and 3 s (29 irreducible k-points) on 4 vCPUs (AMD EPYC).", "Together these used 12 vCPU-minutes."]}}